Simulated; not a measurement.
{"formula": "Nd3CuSiS7", "space_group": "P6_3", "property": "relaxed structure and formation energy", "method": {"name": "r²SCAN", "program": "our DFT code", "known_error": "On compounds of trivalent lanthanides with 4f in the core in our tests, it missed measured volumes by 1.5% and five formation enthalpies by 0.1 eV per atom on average. Its competing phases and elements may have used one too. Put on one zero, their energies agreed within 0.13 meV per atom in nine of ten, but about one magnetic run in fifty ended in another state."}, "notes": ["A learned potential took the relaxation's first steps, and DFT finished it. No distortion of lower symmetry was looked for, except any that an order of spins or orbitals brings, so the crystal may be unstable against one.", "The hull is built from a list of measured and predicted phases of these elements, in the same method. Most of those were relaxed by a learned potential and then loosely by DFT, which in a few left the potential's cell as it was.", "A label such as S1 counts that element's sites, in the structure's order.", "Our list of phases has no other structure of this formula, so none was compared.", "Nd is calculated as trivalent, with its 4f electrons held in the core, so their moment and levels are left out. Its PAW file is pslibrary's, regenerated with an added f projector that was set by agreement with VASP.", "Holding 4f in the core leaves false steps in formation energy from one lanthanide to the next. The energy above the hull mostly cancels these steps. A frozen 4f shell overstates the lanthanides' contraction. In our r²SCAN tests against measured cells, insulators' volumes were typically 2% too large with Pr or Nd and 1 to 2% too small with Dy to Tm, against 0.5% too large with Y, La or Lu.", "r²SCAN puts Cu's and Ag's filled d levels too high, so such a compound's gap is typically 0.6 to 1.1 eV too narrow, and can close."], "values": {"formation_energy_eV_per_atom": -1.806, "energy_above_hull_meV_per_atom": 0, "band_gap_eV": 1.86, "gap_is_direct": false, "least_direct_gap_eV": 2.03, "density_g_per_cm3": 4.78, "volume_Å3_per_atom": 21.66, "magnetic_order_without_4f_moments": "none", "dimensions_of_bonding": 3, "is_polar": true, "nearest_neighbours_Å": {"Si–S": 2.1, "Cu–S": 2.25, "Nd–S": 2.84}, "neighbours": {"Nd": "8 S at 2.84 to 3.13 Å and 1 Cu at 3.20 Å", "Cu": "3 S at 2.25 Å, 2 Cu at 2.89 Å and 3 Nd at 3.20 Å [CuS₃ trigonal plane]", "Si": "4 S (1 at 2.10 and 3 at 2.14 Å) [SiS₄ tetrahedron, angles 106 to 113°]", "S1": "1 Si at 2.10 Å and 3 Nd at 3.07 Å", "S2": "1 Cu at 2.25 Å and 4 Nd at 2.84 to 3.13 Å", "S3": "1 Si at 2.14 Å and 3 Nd (1 at 2.88, 1 at 2.99 and 1 at 3.05 Å)"}, "shortest_distances_of_other_pairs_Å": {"Nd–Si": 3.67}, "lowest_mixture_of_other_formulas": [{"formula": "Nd4Si3S12", "space_group": "P2_1/c", "share_of_atoms": 0.528, "formation_energy_eV_per_atom": -1.666, "structure_is_by_analogy": true}, {"formula": "NdCuS2", "space_group": "P2_1/c", "share_of_atoms": 0.333, "formation_energy_eV_per_atom": -1.612, "structure_is_from": "the Materials Project"}, {"formula": "Nd2S3", "space_group": "Pnma", "share_of_atoms": 0.139, "formation_energy_eV_per_atom": -2.39, "structure_is_from": "the Materials Project"}], "energy_above_that_mixture_meV_per_atom": -57}, "measured": ["Measured: density 4.901 g/cm³ (hexagonal, X-ray density from lattice parameters).", "Measured: density 4.901 g/cm³ (hexagonal, calculated from X-ray cell)."], "structure": {"cell": {"a": 10.19, "c": 5.782}, "sites": [["Nd", "6c", 0.1246, 0.357, 0], ["Cu", "2a", 0, 0, 0.4748], ["Si", "2b", "1/3", "2/3", 0.5871], ["S", "2b", "1/3", "2/3", 0.2238], ["S", "6c", 0.087, 0.2506, 0.4844], ["S", "6c", 0.113, 0.5881, 0.7292]], "relaxed_in": "r²SCAN", "before_relaxation": {"source": "a calculated one from the Materials Project", "space_group": "P6_3", "cell": {"a": 10.194, "c": 5.793}, "sites": [["Nd", "6c", 0.1246, 0.3567, 0], ["Cu", "2a", 0, 0, 0.4736], ["Si", "2b", "1/3", "2/3", 0.5858], ["S", "2b", "1/3", "2/3", 0.221], ["S", "6c", 0.0875, 0.2519, 0.4853], ["S", "6c", 0.1123, 0.5879, 0.7297]]}}, "notes_on_the_results": {"notes": ["Through its 8 S, Nd shares faces with 2 Nd, edges with 4 Nd, 1 Cu and 1 Si, and corners with 6 Nd, 2 Cu and 2 Si. Through its 3 S, Cu shares edges with 3 Nd, and corners with 6 Nd. Through its 4 S, Si shares edges with 3 Nd, and corners with 6 Nd.", "The formation energy is relative to double hcp Nd, fcc Cu, diamond Si and orthorhombic S₈.", "The relaxed crystal is itself among the listed phases, one from the Materials Project, and the Materials Project or the COD lists a sample in its space group.", "No moments survive from a start with parallel spins.", "The band gap is indirect, from a point near k = (0, 0, 0.29) to K. The least direct gap lies at a point near k = (0.33, 0.25, 0). Here k is in the reciprocal axes of the conventional cell."]}, "run_times": {"relaxation_and_ground_state": ["The learned potential PET-OMat, first guess at the structure, which DFT may not use (24 atoms): 10 s on 4 vCPUs (AMD EPYC).", "Our DFT code, r²SCAN single point (24 atoms, 36 k-points, spin-polarised): 41 s on 4 vCPUs (AMD EPYC).", "Our DFT code, r²SCAN single point (24 atoms, 112 k-points): 12 s on 16 vCPUs (AMD EPYC).", "Our DFT code, r²SCAN relaxation (24 atoms, 36 k-points, 6 steps): 14 s on 16 vCPUs (AMD EPYC).", "Our DFT code, r²SCAN single point with band energies, 3 runs (24 atoms, 36 k-points): from 10 s (bands at 14 k-points) to 31 s (bands at 37 k-points) on 16 vCPUs (AMD EPYC), summing to 59 s.", "Our DFT code, r²SCAN single point with band energies (24 atoms, 36 k-points, bands at 3 k-points): 25 s on 4 vCPUs (AMD EPYC).", "Together these used 28 vCPU-minutes."]}}